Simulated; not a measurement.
{"formula": "BaMg2F8", "space_group": "C2/m", "property": "relaxed structure and formation energy", "method": {"name": "r²SCAN", "program": "dft", "known_error": "On oxides and halides in our tests, it missed measured formation enthalpies by 0.07 eV per atom and volumes by 1% on average. Its competing phases and elements may have used one too. Put on one zero, their energies agreed within 0.13 meV per atom in nine of ten, but about one magnetic run in fifty ended in another state."}, "notes": ["A learned potential took the relaxation's first steps, and DFT finished it. No distortion of lower symmetry was looked for, except any that an order of spins or orbitals brings, so the crystal may be unstable against one.", "The hull is built from a list of measured and predicted phases of these elements, in the same method. Most of those were relaxed by a learned potential and then loosely by DFT, which in a few left the potential's cell as it was.", "A label such as F1 counts that element's sites, in the structure's order.", "The formation energy is relative to bcc Ba, hcp Mg and F₂ molecules.", "Our list of phases has no other structure of this formula, so none was compared.", "The gap of a halide in r²SCAN is typically 25 to 35% too narrow, by our tests."], "values": {"formation_energy_eV_per_atom": -3.183, "energy_above_hull_meV_per_atom": 68, "cohesive_energy_eV_per_atom": 4.32, "band_gap_eV": 2.02, "gap_is_direct": false, "least_direct_gap_eV": 2.2, "density_g_per_cm3": 4.19, "volume_Å3_per_atom": 12.19, "magnetic_order": "none", "dimensions_of_bonding": 3, "is_polar": false, "nearest_neighbours_Å": {"F–F": 1.42, "Mg–F": 1.97, "Ba–F": 2.79}, "neighbours": {"Ba": "12 F (6 at 2.79 and 6 at 2.81 Å) [BaF₁₂ cuboctahedron; 2 more F at 3.51 Å]", "Mg": "6 F (2 at 1.97, 2 at 2.03 and 2 at 2.06 Å) [MgF₆ octahedron, angles 81 to 116°]", "F1": "2 Mg at 1.97 Å (169° apart) and 1 Ba at 2.81 Å", "F2": "1 F at 1.42 Å and 1 Ba at 2.79 Å", "F3": "2 Mg at 2.03 and 2.06 Å (99° apart) and 2 Ba at 2.79 and 2.81 Å"}, "shortest_distances_of_other_pairs_Å": {"Mg–Mg": 3.12, "Ba–Mg": 3.59, "Ba–Ba": 3.92}, "lowest_mixture_of_other_formulas": [{"formula": "Ba2Mg3F10", "space_group": "C2/m", "share_of_atoms": 0.511, "formation_energy_eV_per_atom": -3.988, "structure_is_from": "the Materials Project"}, {"formula": "Ba2Mg7F18", "space_group": "P-1", "share_of_atoms": 0.307, "formation_energy_eV_per_atom": -3.922, "structure_is_by_analogy": true}, {"formula": "F2", "space_group": "C2/c", "share_of_atoms": 0.182, "formation_energy_eV_per_atom": -0.048, "structure_is_from": "the Materials Project"}], "energy_above_that_mixture_meV_per_atom": 68}, "structure": {"cell": {"a": 6.175, "b": 11.079, "c": 3.921, "beta": 91.35}, "sites": [["Ba", "2a", 0, 0, 0], ["Mg", "4h", 0, 0.2711, 0.5], ["F", "4g", 0, 0.2539, 0], ["F", "4i", 0.4434, 0, 0.1557], ["F", "8j", 0.2215, 0.1318, 0.5126]], "relaxed_in": "r²SCAN", "before_relaxation": {"source": "a calculated one from the Alexandria database", "space_group": "C2/m", "cell": {"a": 6.27, "b": 11.256, "c": 3.979, "beta": 90.83}, "sites": [["Ba", "2a", 0, 0, 0], ["Mg", "4h", 0, 0.2726, 0.5], ["F", "4g", 0, 0.2523, 0], ["F", "4i", 0.4374, 0, 0.1578], ["F", "8j", 0.2211, 0.1322, 0.5122]]}}, "notes_on_the_results": {"notes": ["Through its 12 F, Ba shares faces with 2 Ba and 4 Mg, and corners with 8 Mg. Through its 6 F, Mg shares faces with 2 Ba, edges with 2 Mg, and corners with 4 Ba and 2 Mg (Mg–F–Mg 169°).", "No moments survive from a start with parallel spins.", "The band gap is indirect, from the zone-boundary point k = (0, 1, 0) to the zone-boundary point k = (0, 0, 0.5). The least direct gap lies at the zone-boundary point k = (0.5, 0.5, −0.5). Here k is in the reciprocal axes of the conventional cell."]}, "run_times": {"relaxation_and_ground_state": ["The learned potential PET-MAD, first guess at the structure, which DFT may not use (11 atoms): 18 s on 4 vCPUs (AMD EPYC).", "r²SCAN single point, 2 runs (11 atoms): 12 s (60 k-points, spin-polarised) and 18 s (288 k-points) on 4 vCPUs (AMD EPYC).", "r²SCAN relaxation (11 atoms, 60 k-points, 6 steps): 12 s on 4 vCPUs (AMD EPYC).", "r²SCAN single point with band energies, 2 runs (11 atoms, 60 k-points): 14 s (bands at 73 k-points) and 20 s (bands at 124 k-points) on 4 vCPUs (AMD EPYC).", "Together these used 6.3 vCPU-minutes."]}}